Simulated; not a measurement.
{"formula": "PrCu2In", "space_group": "Fm-3m", "property": "orbital make-up of the electronic states", "method": {"name": "r²SCAN, with Löwdin's projections of the states", "program": "our DFT code", "known_error": "In our tests on 61 crystals, our DFT code and VASP agreed within 0.05 eV on a centre and 1 point on a share nine times in ten, but another choice of orbitals often changes a share by 10 to 60% of itself, and typically moves a centre by 0.1 eV, or by 0.3 for an early metal's d and 0.7 for a metal's p."}, "notes": ["Our DFT code projects the states on free atoms' orbitals, made orthogonal by Löwdin's method, and our own script averages over energy, so counts and shares are approximate.", "A shell's centre is the mean energy of the middle 80% of its filled states, over all its element's atoms, and its marks are the means around their 10% and 90% points. Its count includes its share of the bonds, so a formally empty shell has one too.", "Energies are from the Fermi level, and states are counted down to −12 eV, or −17 for Pr 5d, In 5s and In 5p. A shell may have gaps between its marks, so its centre is a mean and needn't be a level. Weight in a distant band can pull a mark far out, and the centre too.", "Densities of states are of both spins, and are converged to about 5%, except beside narrow peaks and in dips. Those at the Fermi level are averaged over about 0.1 eV, so beside a steep edge they take in its tail.", "The rest of the states lies in shells that aren't named, such as most elements' outer s, or in no orbital, as between the atoms. Most metals' empty p shells aren't projected on, so their neighbours' counts and shares take in part of that weight.", "The d shell of Pr is wide enough to take in part of the neighbours' states, so its weight in the filled states and at the Fermi level can be too high.", "These states are calculated without spin–orbit coupling, which would split In 5p.", "The remaining notes are on the crystal's structure and ground state.", "Pr is calculated as trivalent, with its 4f electrons held in the core, so their moment and levels are left out. Its PAW file is pslibrary's, regenerated with an added f projector that was set by agreement with VASP."], "values": {"filled_shells": {"Pr 5d": {"electrons_per_atom": 2.7, "centre_eV": -2.15, "lower_mark_eV": -5.0, "upper_mark_eV": -0.3}, "Cu 3d": {"electrons_per_atom": 9.7, "centre_eV": -2.76, "lower_mark_eV": -3.4, "upper_mark_eV": -2.1}, "In 5s": {"electrons_per_atom": 1.2, "centre_eV": -5.72, "lower_mark_eV": -7.0, "upper_mark_eV": -2.0}, "In 5p": {"electrons_per_atom": 2.5, "centre_eV": -2.17, "lower_mark_eV": -4.3, "upper_mark_eV": -0.4}}, "states_at_the_fermi_level_per_eV_per_atom": 0.32, "mean_states_per_eV_per_atom_in_ranges_from_the_fermi_level": {"−1.5 to 0 eV": 0.55, "−0.3 to 0 eV": 0.45, "0 to 0.3 eV": 0.25, "0 to 1.5 eV": 0.26}, "shares_at_the_fermi_level_percent": {"Pr 5d": 44, "In 5p": 31, "Cu 3d": 13, "In 5s": 1, "the rest": 10}, "states_at_the_fermi_level_per_eV_per_atom_of_its_element": {"Pr 5d": 0.57, "Cu 3d": 0.085, "In 5s": 0.011, "In 5p": 0.4}}, "structure": {"cell": {"a": 6.776}, "sites": [["Pr", "4a", 0, 0, 0], ["Cu", "8c", 0.25, 0.25, 0.25], ["In", "4b", 0.5, 0.5, 0.5]], "relaxed_in": "r²SCAN", "starting_structure": "a measured one from the Crystallography Open Database"}, "ground_state": {"method": "r²SCAN", "program": "our DFT code", "energy_above_hull_meV_per_atom": 48, "magnetic_order_without_4f_moments": "none"}, "notes_on_the_results": {"notes": ["Within 1.5 eV of the Fermi level the density of states, per eV and atom and averaged over about 0.1 eV, is highest (1.08) at −0.50 eV. It stays above half of that from −0.68 to −0.23 eV. Within 1.5 eV of the Fermi level it is lowest (0.19) at +0.45 eV."]}, "run_times": {"this_property": ["Our DFT code, r²SCAN single point with density of states (4 atoms, 9×9×9 k-mesh, 17×17×17 k-mesh for the density of states): 14 s on 4 vCPUs (AMD EPYC)."]}}